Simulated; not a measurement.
{"property": "segregation of a dopant, solute or vacancy to a planar fault", "host": "Au", "host_structure": "fcc", "fault": "intrinsic stacking fault on (1 1 1)", "guest": "Zr on a site of Au", "series": ["Guests on sites of Au at the intrinsic stacking fault on (1 1 1) in fcc Au"], "definition": "A segregation energy is that of the cell with the guest at a site, less that with it at the reference, 13.1 Å from the fault's middle. A negative one means that the fault binds the guest.", "method": "r²SCAN in VASP 6.6.1, with plane waves and PAW, in a fixed periodic cell of 132 sites, in which the faults lie 26 Å apart and the guest 10.1 Å from its images. The learned potential PET-MAD, which knows no charge, relaxed 15 starts, with the guest or its neighbours pushed off each site. r²SCAN relaxed every atom, from each ideal site, with no shake to break a start's symmetry. It took the PAW files Au and Zr_sv, and our own optimiser moved the atoms. Any Bader charges are critic2's, on VASP's grid, and any moments are within the PAW spheres. The plane waves had a cutoff of 350 eV, with Gaussian smearing of 0.2 eV, and energies are taken to zero width. It was relaxed on 4×4×1 k-points, and its energy is on 6×6×2. Each final structure was run with and without spin, on the coarser mesh, and the lower state kept. PBEsol and RPBE repeated the main sites as single points on r²SCAN's structures, at 350 and 350 eV. The structures were scaled by 0.989 for PBEsol and 1.017 for RPBE, which brings the pure host to that functional's own volume. There is no spin–orbit coupling, and no vibration or temperature. Neighbours are listed out to 3.56 Å, or to 1.22 times the nearest one's distance if that is more. The clean fault's and the perfect crystal's values are from smaller cells, with their own meshes and cutoffs.", "known_errors": "No segregation energy has been checked directly. The changes that they imply in an intrinsic fault's energy missed their check against four measured alloys of Cu and Ag, with 5 to 10% of solute: all fell, as measured, but the median error was 75% (8 mJ/m²), and the three of Cu fell too far. Wider or longer cells, or denser k-meshes, moved the energies of ten substitutional solutes in nonmagnetic elemental metals by 0.005 eV (5%) on average, and at most by 0.02. Larger cells weren't tried in compounds. A search with three times the starts and no symmetry changed one of 13 cases drawn at random, none of them an interstitial, by over 0.01 eV. That was Ni in TiN, by 0.06, which can leave its site in several directions. A metal's expansion is an estimate, corrected by the finer mesh's stress and a guessed stiffness, and can differ by 0.05 Å from its relaxed structure's. Any checks and tests that are quoted were made in another program, our DFT code, on like cells. On six nonmagnetic solutes in metals, the two programs' segregation energies differed on average by 0.005 eV (6%) in r²SCAN, and 0.006 (9%) in PBEsol and RPBE.", "segregation_energy_on_the_site_nearest_the_fault's_middle_eV": {"r2SCAN": 0.039, "PBEsol": 0.03, "RPBE": 0.034}, "agreement": "The methods agree on the sign. They span 0.009, or 26% of their mean size.", "lowest_site_near_the_fault": {"height_ang": -3.59, "segregation_energy_eV": {"r2SCAN": 0.003, "PBEsol": -0.001, "RPBE": 0.002}}, "sites": [{"height_ang": -1.2, "segregation_energy_eV": {"r2SCAN": 0.039, "PBEsol": 0.03, "RPBE": 0.034}, "r2SCAN": {"without_the_guest": {"stacking": "hexagonal", "neighbours_ang": "6 Au at 2.918, 3 Au at 2.926, 3 Au at 2.936"}, "neighbours_ang": "6 Au at 2.906, 6 Au at 2.922", "move_off_the_site_ang": 0.01, "bader_charge_e": 1.9, "segregation_on_the_coarser_mesh_eV": 0.01}}, {"height_ang": -3.59, "segregation_energy_eV": {"r2SCAN": 0.003, "PBEsol": -0.001, "RPBE": 0.002}, "r2SCAN": {"without_the_guest": {"stacking": "cubic", "neighbours_ang": "9 Au at 2.918, 3 Au at 2.926"}, "neighbours_ang": "6 Au at 2.905, 6 Au at 2.913", "move_off_the_site_ang": 0.0, "bader_charge_e": 1.9, "segregation_on_the_coarser_mesh_eV": -0.012}}, {"height_ang": -5.98, "segregation_energy_eV": {"r2SCAN": 0.009}, "r2SCAN": {"without_the_guest": {"stacking": "cubic", "neighbours_ang": "12 Au at 2.918"}, "neighbours_ang": "9 Au at 2.906, 3 Au at 2.911", "move_off_the_site_ang": 0.0, "bader_charge_e": 1.9, "segregation_on_the_coarser_mesh_eV": 0.004}}, {"height_ang": -10.74, "segregation_energy_eV": {"r2SCAN": 0.004}, "r2SCAN": {"without_the_guest": {"stacking": "cubic", "neighbours_ang": "12 Au at 2.918"}, "neighbours_ang": "6 Au at 2.905, 6 Au at 2.911", "move_off_the_site_ang": 0.0, "bader_charge_e": 1.9, "segregation_on_the_coarser_mesh_eV": 0.002}}, {"height_ang": -13.13, "role": "the reference", "stands_at_eV": 0.0, "r2SCAN": {"without_the_guest": {"stacking": "cubic", "neighbours_ang": "12 Au at 2.918"}, "neighbours_ang": "6 Au at 2.905, 6 Au at 2.911", "move_off_the_site_ang": 0.0, "bader_charge_e": 1.9}}], "change_in_the_fault's_energy_for_each_percent_of_those_sites_mJ_per_m2": {"about": "It's an estimate for dilute guests spread at random, with no segregation. One part sums the energies on the 6 atomic planes of Au nearest the fault, and is uncertain by about 0.7, from the reference alone. The other is from the fault's own stress, as each per cent changes the lattice by +0.068%, taken as alike along all axes.", "r2SCAN": 3.3, "its_parts": {"from_the_sites": 2.2, "from_the_lattice": 1.1}}, "relaxation_volume_at_the_reference_from_the_cell's_pressure_r2SCAN_ang3": 3.6, "clean_fault_r2SCAN": {"energy_mJ_per_m2": 30.9, "expansion_along_the_normal_ang": 0.04, "volume_for_each_site_ang3": 17.6}, "perfect_crystal_r2SCAN": {"space_group": "Fm-3m (225)", "unstrained_cell_to_which_the_indices_refer": {"a_ang": 4.127, "b_ang": 4.127, "c_ang": 4.127, "alpha": 90.0, "beta": 90.0, "gamma": 90.0}, "bulk_modulus_at_fixed_shape_and_sites_GPa": 155}, "structures_r2SCAN": {"about": "The atoms are those nearest the guest, in Å from it, with z along the fault's normal.", "cell_ang": [[8.754, -5.054, 0.0], [0.0, 10.108, 0.0], [0.0, 0.0, 26.255]], "at_a_height_of_-1.2_ang": ["Zr 0.000 0.000 0.000", "Au 1.453 2.516 -0.006", "Au 2.906 0.000 -0.006", "Au -1.453 -2.517 -0.006", "Au 1.453 -2.517 -0.006", "Au -2.906 0.000 -0.006", "Au -1.453 2.516 -0.006", "Au 1.450 0.837 2.393", "Au 0.000 -1.675 2.393", "Au -1.450 0.837 2.393", "Au 1.452 0.838 -2.394", "Au 0.000 -1.677 -2.394", "Au -1.452 0.838 -2.394", "Au -2.921 -1.686 -2.409", "Au 2.921 -1.686 -2.409", "Au 0.000 3.373 -2.409", "Au -2.922 -1.687 2.412", "Au 2.922 -1.687 2.412", "Au 0.000 3.374 2.412", "Au 0.000 0.000 4.804", "Au -4.377 -2.527 -0.007", "Au 0.000 5.054 -0.007", "Au 4.377 -2.527 -0.007", "Au 1.457 -4.218 2.405", "Au -2.924 3.370 2.405", "Au 1.456 -4.219 -2.406", "Au -2.926 3.370 -2.406", "Au -1.458 -0.842 -4.793", "Au 0.000 1.684 -4.793", "Au 1.458 -0.842 -4.793"], "at_the_reference": ["Zr 0.000 0.000 0.000", "Au 1.453 2.516 0.000", "Au 2.905 0.000 0.000", "Au -1.453 -2.516 0.000", "Au 1.453 -2.516 0.000", "Au -2.905 0.000 0.000", "Au -1.453 2.516 0.000", "Au 1.455 0.840 -2.376", "Au -1.455 -0.840 2.376", "Au 1.455 -0.840 2.376", "Au 0.000 -1.681 -2.376", "Au 0.000 1.681 2.376", "Au -1.455 0.840 -2.376", "Au 2.927 1.690 2.400", "Au -2.927 -1.690 -2.400", "Au 0.000 -3.380 2.400", "Au 2.927 -1.690 -2.400", "Au -2.927 1.690 2.400", "Au 0.000 3.380 -2.400", "Au -4.377 -2.527 0.000", "Au 0.000 5.054 0.000", "Au -4.377 2.527 0.000", "Au 2.923 -3.371 2.388", "Au 1.458 -4.216 -2.388", "Au -1.458 4.216 2.388", "Au -2.923 3.371 -2.388", "Au 1.457 0.841 4.773", "Au -1.457 -0.841 -4.773", "Au 0.000 -1.683 4.773", "Au 1.457 -0.841 -4.773"]}, "run_times": ["r²SCAN relaxation of the perfect crystal, in VASP (1 atoms): 424 s on 16 vCPUs (AMD EPYC).", "r²SCAN relaxation of a fault, with single points of it and of the perfect crystal, in VASP (11 atoms): 1,993 s on 32 vCPUs (AMD EPYC).", "a search of a guest's sites and forms on the learned potential PET-MAD (132 atoms): 43 s on 16 vCPUs (AMD EPYC).", "r²SCAN runs of the wide cell without a guest, in VASP, 2 runs (132 atoms): 3,644 to 7,513 s each on 32 vCPUs (AMD EPYC).", "r²SCAN relaxation and single point of a guest at one site, in VASP, 5 runs (132 atoms): 4,048 to 9,062 s each on 32 vCPUs (AMD EPYC, Intel Xeon).", "PBEsol search for the perfect crystal's volume, in VASP (1 atoms): 59 s on 16 vCPUs (Intel Xeon).", "PBEsol single points on r²SCAN's structures, in VASP, 3 runs (132 atoms): 2,773 to 3,739 s each on 32 vCPUs (AMD EPYC).", "RPBE search for the perfect crystal's volume, in VASP (1 atoms): 77 s on 16 vCPUs (Intel Xeon).", "RPBE single points on r²SCAN's structures, in VASP, 3 runs (132 atoms): 3,571 to 4,503 s each on 32 vCPUs (AMD EPYC)."]}